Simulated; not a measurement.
{"material": "amorphous SiO₂/largely crystalline HfO₂ with an oxide layer of 75% Sm and 25% Ti", "family": "dipole layers between amorphous silica and largely crystalline hafnia", "design": {"dopant": "Ti", "codopant": "Sm", "share": 75}, "added_cations_1e14_per_cm2": {"Sm": 5.44, "Ti": 1.81}, "method": "Learned potentials made this structure. NEP89 quenched the two films, and PET-MAD relaxed them, and then, with every mass set to 25 u, melted the middle of the stack at 5000 K, held it at 3200 K for 4.5 ps, cooled it to 1400 K in 9 ps and then to 100 K, and relaxed it. r²SCAN in our DFT code at 500 eV (PAW, Γ point, dipole correction) then relaxed it for up to 12 steps, towards 0.12 eV/Å. Atoms tagged 0 stayed where the potentials put them, and those tagged 2 moved as one body. The undoped stacks' and crystalline oxides' values were calculated beforehand in our DFT code, with the same PAW files. A threshold shift is the vacuum step of a blank, which is the same stack with a layer of HfO₂, less this stack's. The learned potential is poor for open 4f shells, so it melted Y in place of Sm, and only the DFT relaxation tells the two apart. There Sm is trivalent, with its 4f electrons held in the core, so their levels are left out of the gap.", "check_against_measurements": "This method missed its check: for six elements, differences between mean shifts were 0.32 V off, where 0.25 was allowed and predicting no change gives 0.44. That supports a large change's direction, and not its size. The other quantities are unchecked. No measured shift was compared for Sm. Measured with Ti alone, in other stacks: about +0.25 V for 1 nm of its oxide (Maeng et al., Applied Physics Letters 96, 082905, 2010).", "limits": "There is no silicon channel, gate metal or fixed charge, and the layer was put at the interface by hand. The potentials have no explicit long-range electrostatics. PET-MAD's energies favour large dipoles more than r²SCAN's do, so it probably exaggerates differences between layers. The slab's free faces can set its gap. The melt's height is fixed by an assumed volume for each oxide, which the added thickness mostly repeats.", "note": "This is one small glass. Its step scatters from glass to glass by 0.6 to 1.2 V, depending on the layer, so only the mean of many is a prediction. A state's shares are as our DFT code divides it among the atoms, and another division would give other shares.", "caution": "Some of these results are doubtful; see the notes after them.", "zero_of_the_shifts": "The blank only adds HfO₂ to HfO₂, which should shift nothing, yet its vacuum step lies 0.26 ± 0.05 V from that of the stack with no layer, for an unknown cause. So the zero of these shifts is unsure by about that much, and those from the blank were mostly more negative than the measured ones.", "threshold_shift_of_all_cells_V": {"mean": -0.375, "standard_error": 0.073, "cells": 128, "mean_from_the_stack_with_no_layer": -0.11}, "r2SCAN": {"vacuum_step_hafnia_less_silica_eV": -1.775, "slab_gap_eV": 3.512, "highest_filled_state_shares": {"O": 0.95, "Si": 0.03, "Hf": 0.0, "Sm": 0.01, "Ti": 0.0}, "lowest_empty_state_shares": {"O": 0.26, "Si": 0.01, "Hf": 0.05, "Sm": 0.02, "Ti": 0.66}, "threshold_shift_V": 0.546, "largest_force_left_eV_per_angstrom": 0.411, "dopants": {"Sm": {"effective_coordination_number": 5.4, "oxygen_bond_angstrom": 2.316, "share_of_its_oxygens_on_Si": 0.46, "share_of_its_oxygens_on_Hf": 0.46}, "Ti": {"effective_coordination_number": 3.65, "oxygen_bond_angstrom": 1.83, "share_of_its_oxygens_on_Si": 0.56, "share_of_its_oxygens_on_Hf": 0.22}}, "Si_O_Si_bridges": 40, "oxygens_on_one_Si": 16, "O_O_bonds": 0}, "structure_from_the_learned_potentials": {"cell_angstrom": [10.5, 10.5, 29.0], "elements": "O Si O O Si Si O O O O O Si O Si O Si O O Si O O O O Si Si O Si O Si O Si O O O Si Si O O Si O O O Si O Si O Si Si Si O O O Si Si O O O Si O O O O O O O Si O O O O O O O O O Hf Hf O O O O O O O O Hf O O O O O O O Hf O O O O O O Hf Hf O O O O Hf O Hf Hf O O O Hf Hf O O O O Hf O O O Hf O Hf O O O Hf Hf Hf O Hf O Hf O Hf Hf Hf Hf O O Hf O Sm O O Sm Ti Sm O Ti O Sm Sm O O Sm O O O O O O", "tags": "100000110010011000101101101111001010101110010001001100001110001000001010212211122222122112221212211112211111122111121221112122222222221111221111111111111111111111111", "positions_angstrom": [[8.229, 9.796, 9.537], [5.124, 1.172, 6.138], [5.323, 3.706, 8.476], [8.865, 1.651, 5.841], [7.66, 2.62, 6.36], [10.136, 1.412, 6.811], [8.088, 5.122, 19.88], [3.74, 0.326, 10.526], [8.237, 4.099, 6.107], [4.528, 6.225, 8.482], [6.522, 8.16, 16.508], [8.641, 9.618, 7.968], [7.549, 8.554, 5.116], [3.358, 0.916, 12.043], [1.25, 2.617, 10.057], [0.167, 6.698, 8.502], [8.772, 8.165, 7.266], [3.753, 8.69, 8.943], [2.902, 10.009, 9.361], [9.89, 0.076, 7.689], [8.065, 7.81, 11.567], [4.409, 0.706, 13.304], [0.75, 8.021, 7.706], [9.678, 7.5, 11.456], [1.536, 9.199, 11.752], [2.434, 0.303, 8.001], [6.45, 7.741, 11.35], [6.111, 6.344, 12.2], [2.333, 3.554, 10.885], [3.315, 4.303, 9.839], [5.025, 7.752, 8.526], [9.002, 6.321, 5.297], [6.539, 1.529, 10.036], [10.246, 2.674, 7.839], [0.906, 2.62, 15.449], [6.013, 2.256, 8.673], [7.839, 0.417, 11.925], [3.163, 4.462, 7.078], [10.202, 2.792, 9.494], [3.195, 2.501, 11.805], [5.687, 8.78, 12.323], [3.552, 1.296, 5.758], [1.809, 5.321, 6.776], [1.982, 0.108, 12.478], [9.44, 5.14, 6.326], [1.423, 5.681, 8.329], [2.34, 0.419, 6.392], [8.008, 7.439, 16.283], [8.935, 7.883, 5.657], [7.305, 10.165, 7.243], [1.588, 9.47, 10.144], [5.26, 1.652, 16.398], [4.047, 4.688, 8.47], [1.264, 8.144, 6.156], [5.156, 1.198, 7.776], [0.493, 4.634, 6.056], [6.085, 7.8, 9.78], [7.982, 0.722, 10.369], [9.342, 1.531, 10.082], [9.471, 5.82, 7.803], [0.996, 1.225, 5.986], [10.416, 8.448, 5.253], [1.642, 4.618, 11.837], [2.024, 6.709, 5.91], [6.22, 2.295, 5.648], [6.49, 9.203, 6.195], [7.465, 2.416, 7.964], [5.609, 8.139, 7.05], [10.194, 7.131, 9.978], [2.268, 9.375, 5.869], [9.604, 4.063, 10.227], [5.518, 10.246, 5.46], [4.264, 5.016, 23.834], [7.69, 3.259, 18.154], [6.748, 10.265, 22.066], [8.223, 3.266, 23.453], [9.386, 6.713, 19.679], [5.368, 8.616, 20.25], [2.684, 10.101, 17.851], [1.498, 3.262, 22.068], [4.266, 8.514, 23.831], [6.745, 3.267, 22.071], [9.47, 3.274, 21.866], [4.266, 1.515, 23.831], [9.643, 6.225, 12.49], [5.633, 5.016, 22.361], [4.223, 10.268, 21.874], [5.336, 10.224, 18.247], [0.109, 5.058, 20.173], [1.498, 6.762, 22.07], [1.824, 1.51, 23.881], [9.518, 1.518, 23.82], [8.163, 8.508, 19.771], [0.385, 5.013, 22.353], [0.364, 6.735, 18.193], [7.078, 8.517, 23.882], [1.823, 5.01, 23.883], [10.475, 3.29, 18.39], [2.764, 5.141, 19.725], [5.347, 1.516, 20.139], [9.085, 3.247, 19.776], [0.388, 8.512, 22.35], [4.22, 6.768, 21.875], [5.316, 5.029, 20.202], [7.905, 10.477, 17.882], [10.471, 1.425, 16.26], [6.589, 8.661, 18.562], [7.889, 6.61, 14.911], [4.576, 6.968, 16.427], [0.388, 1.512, 22.35], [7.079, 1.515, 23.881], [2.834, 1.478, 19.893], [7.996, 1.459, 19.885], [9.247, 10.328, 19.762], [3.847, 3.292, 19.807], [1.824, 8.514, 23.881], [2.705, 3.325, 18.07], [6.747, 6.765, 22.071], [1.501, 10.263, 22.065], [1.228, 4.805, 18.22], [8.105, 6.624, 17.747], [5.653, 5.192, 16.654], [9.516, 5.018, 23.827], [6.44, 1.605, 18.353], [9.518, 8.514, 23.822], [8.224, 6.764, 23.454], [4.218, 3.271, 21.876], [9.471, 6.767, 21.865], [7.076, 5.015, 23.884], [2.969, 3.262, 23.46], [8.224, 10.264, 23.451], [5.635, 1.515, 22.359], [9.474, 10.266, 21.865], [2.97, 10.262, 23.457], [0.172, 8.451, 20.195], [6.562, 4.969, 18.459], [2.816, 8.52, 19.978], [3.964, 6.771, 19.799], [2.97, 6.762, 23.46], [5.636, 8.516, 22.359], [3.945, 10.299, 19.755], [0.041, 1.433, 20.195], [0.376, 2.792, 13.983], [1.435, 8.488, 18.513], [2.509, 8.03, 12.25], [4.083, 3.571, 16.286], [3.857, 5.809, 14.997], [5.497, 6.907, 18.47], [4.088, 7.226, 13.282], [7.826, 5.971, 13.17], [3.81, 0.174, 15.809], [1.13, 4.076, 16.244], [9.084, 10.473, 16.349], [3.005, 7.081, 17.772], [6.515, 0.03, 13.399], [10.161, 4.01, 12.346], [5.208, 3.33, 18.336], [10.486, 8.758, 12.048], [1.289, 1.45, 18.252], [9.165, 8.588, 16.216], [7.946, 0.293, 15.113], [7.999, 4.316, 13.22], [2.44, 1.914, 15.676], [0.036, 10.028, 18.189], [4.225, 8.542, 15.144]]}, "structure_after_r2SCAN": {"cell_angstrom": [10.5, 10.5, 29.0], "elements": "O Si O O Si Si O O O O O Si O Si O Si O O Si O O O O Si Si O Si O Si O Si O O O Si Si O O Si O O O Si O Si O Si Si Si O O O Si Si O O O Si O O O O O O O Si O O O O O O O O O Hf Hf O O O O O O O O Hf O O O O O O O Hf O O O O O O Hf Hf O O O O Hf O Hf Hf O O O Hf Hf O O O O Hf O O O Hf O Hf O O O Hf Hf Hf O Hf O Hf O Hf Hf Hf Hf O O Hf O Sm O O Sm Ti Sm O Ti O Sm Sm O O Sm O O O O O O", "tags": "100000110010011000101101101111001010101110010001001100001110001000001010212211122222122112221212211112211111122111121221112122222222221111221111111111111111111111111", "positions_angstrom": [[8.262, 9.81, 9.537], [5.124, 1.172, 6.138], [5.323, 3.706, 8.476], [8.865, 1.651, 5.841], [7.66, 2.62, 6.36], [10.136, 1.412, 6.811], [7.557, 4.721, 19.414], [3.56, 0.329, 10.501], [8.237, 4.099, 6.107], [4.528, 6.225, 8.482], [6.017, 7.774, 16.034], [8.641, 9.618, 7.968], [7.549, 8.554, 5.116], [3.054, 0.878, 11.974], [1.103, 2.867, 10.218], [0.167, 6.698, 8.502], [8.772, 8.165, 7.266], [3.753, 8.69, 8.943], [2.813, 9.953, 9.328], [9.89, 0.076, 7.689], [7.868, 7.595, 11.529], [4.022, 0.572, 13.236], [0.75, 8.021, 7.706], [9.507, 7.458, 11.416], [1.226, 9.208, 11.594], [2.434, 0.303, 8.001], [6.251, 7.602, 11.269], [5.87, 6.142, 11.931], [2.344, 3.654, 10.931], [3.333, 4.319, 9.857], [5.025, 7.752, 8.526], [9.002, 6.321, 5.297], [6.524, 1.515, 10.035], [10.246, 2.674, 7.839], [0.466, 2.146, 15.03], [6.013, 2.256, 8.673], [7.843, 0.369, 11.896], [3.163, 4.462, 7.078], [10.101, 2.882, 9.452], [3.068, 2.498, 11.83], [5.424, 8.621, 12.158], [3.552, 1.296, 5.758], [1.809, 5.321, 6.776], [1.646, 0.12, 12.301], [9.44, 5.14, 6.326], [1.423, 5.681, 8.329], [2.34, 0.419, 6.392], [7.507, 7.076, 15.875], [8.935, 7.883, 5.657], [7.305, 10.165, 7.243], [1.426, 9.448, 9.994], [4.952, 1.23, 15.958], [4.047, 4.688, 8.47], [1.264, 8.144, 6.156], [5.156, 1.198, 7.776], [0.493, 4.634, 6.056], [6.132, 7.82, 9.68], [7.99, 0.726, 10.366], [9.309, 1.616, 10.099], [9.471, 5.82, 7.803], [0.996, 1.225, 5.986], [10.416, 8.448, 5.253], [1.862, 4.809, 11.934], [2.024, 6.709, 5.91], [6.22, 2.295, 5.648], [6.49, 9.203, 6.195], [7.465, 2.416, 7.964], [5.609, 8.139, 7.05], [10.142, 7.107, 9.971], [2.268, 9.375, 5.869], [9.467, 4.205, 10.043], [5.518, 10.246, 5.46], [3.714, 4.612, 23.372], [7.192, 2.85, 17.69], [6.199, 9.861, 21.604], [7.674, 2.862, 22.991], [8.844, 6.318, 19.232], [4.842, 8.211, 19.786], [2.172, 9.614, 17.476], [0.949, 2.858, 21.605], [3.716, 8.11, 23.368], [6.196, 2.862, 21.608], [8.921, 2.87, 21.404], [3.717, 1.111, 23.369], [9.55, 6.189, 12.45], [5.084, 4.612, 21.898], [3.674, 9.863, 21.411], [4.794, 9.774, 17.738], [-0.423, 4.674, 19.727], [0.949, 6.358, 21.607], [1.274, 1.106, 23.419], [8.969, 1.113, 23.357], [7.62, 8.104, 19.39], [-0.165, 4.609, 21.89], [-0.188, 6.328, 17.73], [6.528, 8.113, 23.42], [1.273, 4.606, 23.42], [9.96, 2.937, 17.944], [2.221, 4.724, 19.342], [4.845, 1.081, 19.659], [8.565, 2.852, 19.314], [-0.162, 8.107, 21.888], [3.67, 6.364, 21.413], [4.785, 4.613, 19.742], [7.41, 10.012, 17.515], [9.927, 1.03, 15.785], [6.084, 8.23, 18.123], [7.507, 6.13, 14.59], [4.043, 6.496, 15.996], [-0.161, 1.108, 21.887], [6.529, 1.11, 23.418], [2.36, 1.07, 19.442], [7.488, 1.068, 19.435], [8.712, 9.926, 19.317], [3.351, 2.888, 19.339], [1.274, 8.109, 23.419], [2.226, 2.993, 17.627], [6.198, 6.361, 21.609], [0.951, 9.859, 21.602], [0.733, 4.433, 17.776], [7.573, 6.34, 17.373], [5.255, 4.8, 16.173], [8.967, 4.614, 23.364], [5.941, 1.192, 17.861], [8.969, 8.11, 23.36], [7.675, 6.36, 22.992], [3.669, 2.867, 21.414], [8.921, 6.362, 21.403], [6.527, 4.611, 23.422], [2.419, 2.857, 22.998], [7.675, 9.86, 22.989], [5.086, 1.111, 21.897], [8.924, 9.862, 21.403], [2.421, 9.857, 22.995], [-0.357, 8.051, 19.738], [6.04, 4.545, 17.993], [2.284, 8.075, 19.555], [3.422, 6.341, 19.346], [2.421, 6.357, 22.998], [5.087, 8.112, 21.897], [3.432, 9.865, 19.289], [-0.486, 1.029, 19.74], [0.169, 2.323, 13.497], [0.905, 8.053, 18.084], [2.125, 7.987, 12.073], [3.607, 3.137, 15.733], [3.289, 5.252, 14.65], [4.952, 6.491, 18.009], [3.459, 6.508, 12.768], [7.628, 5.77, 12.812], [3.445, -0.381, 15.506], [0.635, 3.624, 15.779], [8.68, 10.048, 16.024], [2.444, 6.58, 17.35], [6.2, -0.026, 13.141], [10.114, 3.952, 12.189], [4.713, 2.92, 17.865], [10.167, 8.837, 11.925], [0.817, 1.067, 17.766], [8.686, 8.191, 15.753], [7.485, 0.019, 14.92], [7.883, 4.118, 12.747], [1.93, 1.375, 15.417], [-0.502, 9.601, 17.717], [3.649, 7.971, 14.71]]}, "notes_on_the_results": {"known_limit": "Where our DFT code holds a lanthanide's 4f shell in the core, it uses pslibrary's PAW files with an added f projector. That projector was set by agreement with VASP, so a repeat in VASP isn't wholly independent. "}, "run_times": ["melt and quench of 2 cells with the learned potential PET-MAD, 64 runs (165 atoms): 2,816 to 5,030 s each on 4 vCPUs (AMD EPYC, Intel Xeon).", "r²SCAN relaxation in our DFT code, 128 runs (165 atoms): 167 to 1,316 s each on 16 vCPUs (AMD EPYC, Intel Xeon).", "HSE06 single point in our DFT code, 4 runs (165 atoms): 504 to 948 s each on 16 vCPUs (AMD EPYC, Intel Xeon)."]}